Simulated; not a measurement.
{"material": "PtSTe on PtSe₂", "family": "stacked monolayers of transition-metal dichalcogenides", "design": {"first": "PtSe2", "second": "PtSTe"}, "what": "The band offsets of one monolayer on another. The barrier for an electron is the second sheet's conduction edge less the first's, and for a hole the first's valence edge less the second's. Where a sheet's two faces are of different elements, the one named last faces the other sheet. A polar sheet's free structure may be given either way up. No sheet's stability was tested. Structures are Cartesian, in Å.", "method": "Each free sheet is relaxed in r²SCAN+rVV10 within its structure type, after a rough relaxation in PBEsol. Its band edges against the vacuum are HSE06's, with r²SCAN's shift by spin–orbit coupling. A slightly strained common cell, relaxed in r²SCAN+rVV10, adds the dipole that joining makes. It stands for a twisted or incommensurate stack, on which the spacing and binding depend. The sheets' mixing of states and screening of each other are left out, as are excitons, and an alloy is one ordered cell. All is in VASP, without spin polarisation.", "check_against_measurements": {"summary": "Five measured barriers for electrons, all between dichalcogenides of Mo, W or Pt, were missed by 0.07 eV on average, and the difference between two that share a sheet by 0.13 eV, against 0.29 for predicting no change. Three are differences of excitons' energies that neglect their binding, so are probably too small (Baranowski 2017, Catanzaro 2023, Zhao 2024), one is converted from a valence offset (Li 2021, with Goryca 2019's gaps), and the only one from tunnelling spectra was missed by 0.26 eV (Zhang 2025). No polar sheet, no sheet of Zr, Hf or Pd, and no gap or binding energy was checked.", "properties": {"barrier for electrons": {"bar": "missed, with only five measured junctions and four independent changes, where it asks for six of each (their error in a change was 0.13 eV, against 0.29 for predicting none)", "least_change_taken_as_resolved": "0.3 eV"}}, "failed": {"barrier for holes": "an error in a change of 1.12 eV, against a bar of 0.35 and 1.07 for predicting no change, mostly through three doubtful measurements among nine"}}, "caution": "Some of these results are doubtful; see the notes after them.", "first": {"name": "PtSe2", "formula": "PtSe2", "structure_type": "octahedra, like CdI₂", "edges_against_the_facing_vacuum_eV": {"r2SCAN": {"valence": -5.928, "conduction": -4.34}, "HSE06": {"valence": -6.099, "conduction": -4.167}, "HSE06_with_spin_orbit_shift": {"valence": -5.895, "conduction": -4.154}}, "edges_in_this_cell's_zone": ["Γ", "0.49 Å⁻¹ from Γ"], "gap_eV": 1.741, "least_direct_gap_eV": 2.075, "vacuum_rise_from_far_to_facing_side_eV": 0.0, "before_relaxing": {"symbols": ["Se", "Pt", "Se"], "cell": [[3.6608, 0.0, 0.0], [-1.8304, 3.170346, 0.0], [0.0, 0.0, 16.888908]], "positions": [[-0.0, 2.113564, 7.0], [0.0, 0.0, 8.444454], [1.8304, 1.056782, 9.888908]]}, "relaxed": {"symbols": ["Se", "Pt", "Se"], "cell": [[3.688999, 0.0, 0.0], [-1.844499, 3.194767, 0.0], [0.0, 0.0, 16.65252]], "positions": [[-0.0, 2.129845, 7.0], [-0.0, 0.0, 8.32626], [1.844499, 1.064922, 9.65252]]}}, "second": {"name": "PtSTe", "formula": "PtTeS", "structure_type": "octahedra, like CdI₂", "edges_against_the_facing_vacuum_eV": {"r2SCAN": {"valence": -4.989, "conduction": -3.911}, "HSE06": {"valence": -5.158, "conduction": -3.717}, "HSE06_with_spin_orbit_shift": {"valence": -4.976, "conduction": -3.746}}, "edges_in_this_cell's_zone": ["Γ", "K"], "gap_eV": 1.23, "least_direct_gap_eV": 1.786, "vacuum_rise_from_far_to_facing_side_eV": -1.621, "before_relaxing": {"symbols": ["S", "Pt", "Te"], "cell": [[3.4463, 0.0, 0.0], [-1.72315, 2.984583, 0.0], [0.0, 0.0, 17.243592]], "positions": [[-0.0, 1.989722, 7.0], [0.0, 0.0, 8.359818], [1.72315, 0.994861, 10.243592]]}, "relaxed": {"symbols": ["S", "Pt", "Te"], "cell": [[3.755893, 0.0, 0.0], [-1.877947, 3.252699, 0.0], [0.0, 0.0, 16.6527]], "positions": [[-0.0, 2.168466, 7.0], [-0.0, 0.0, 8.208981], [1.877947, 1.084233, 9.6527]]}}, "alignment": "type II, with electrons in PtSe₂ and holes in PtSTe, 1.09 eV apart", "barriers_from_first_into_second_eV": {"electron": 0.144, "hole": -0.655}, "stack": {"principal_strains": [[0.0091, 0.0091], [-0.0089, -0.0089]], "spacing_A": 3.599, "rigid_binding_meV_per_A2": 15.3, "rise_of_second_sheet_by_the_dipole_eV": -0.265, "before_relaxing": {"symbols": ["Se", "Pt", "Se", "Se", "Pt", "Se", "Se", "Pt", "Se", "Se", "Pt", "Se", "Se", "Pt", "Se", "Se", "Pt", "Se", "Se", "Pt", "Se", "S", "Pt", "Te", "S", "Pt", "Te", "S", "Pt", "Te", "S", "Pt", "Te", "S", "Pt", "Te", "S", "Pt", "Te", "S", "Pt", "Te"], "cell": [[9.849064, 0.0, 0.0], [-4.924532, 8.52954, 0.0], [0.0, 0.0, 22.73422]], "positions": [[4.221027, 0.812337, 7.0], [6.331541, 1.218506, 8.32626], [4.924532, 2.843179, 9.65252], [3.517522, 4.467854, 7.0], [5.628036, 4.874023, 8.32626], [4.221028, 6.498697, 9.65252], [0.703504, 2.030842, 7.0], [2.814018, 2.437011, 8.32626], [1.407009, 4.061685, 9.65252], [2.814018, 8.123371, 7.0], [0.0, 0.0, 8.32626], [8.442055, 1.624674, 9.65252], [-0.0, 5.68636, 7.0], [2.110514, 6.092529, 8.32626], [0.703505, 7.717202, 9.65252], [7.035045, 3.249348, 7.0], [-0.703505, 3.655517, 8.32626], [-2.110513, 5.280191, 9.65252], [-3.517523, 6.904865, 7.0], [-1.407009, 7.311034, 8.32626], [2.110514, 0.406168, 9.65252], [5.938036, 0.982337, 15.73422], [7.345046, 2.607011, 14.525239], [5.234531, 3.01318, 13.08152], [3.124018, 3.419349, 15.73422], [4.531027, 5.044023, 14.525239], [2.420513, 5.450192, 13.08152], [-2.504019, 8.293372, 15.73422], [3.827523, 1.388506, 14.525239], [1.717009, 1.794675, 13.08152], [0.31, 5.85636, 15.73422], [1.717009, 7.481034, 14.525239], [-0.393505, 7.887203, 13.08152], [-0.393505, 2.200843, 15.73422], [1.013504, 3.825517, 14.525239], [-1.09701, 4.231686, 13.08152], [3.827522, 7.074866, 15.73422], [0.31, 0.17, 14.525239], [8.04855, 0.576169, 13.08152], [6.641541, 4.637854, 15.73422], [-1.800514, 6.262529, 14.525239], [5.938036, 6.668698, 13.08152]]}, "relaxed": {"symbols": ["Se", "Pt", "Se", "Se", "Pt", "Se", "Se", "Pt", "Se", "Se", "Pt", "Se", "Se", "Pt", "Se", "Se", "Pt", "Se", "Se", "Pt", "Se", "S", "Pt", "Te", "S", "Pt", "Te", "S", "Pt", "Te", "S", "Pt", "Te", "S", "Pt", "Te", "S", "Pt", "Te", "S", "Pt", "Te"], "cell": [[9.849064, 0.0, 0.0], [-4.924532, 8.52954, 0.0], [0.0, 0.0, 22.910859]], "positions": [[4.220885, 0.812928, 7.002751], [6.332868, 1.217747, 8.310172], [4.919488, 2.840825, 9.606554], [3.518444, 4.466066, 7.001671], [5.627901, 4.875985, 8.312758], [4.216316, 6.498061, 9.625482], [0.700513, 2.029351, 7.002238], [2.811287, 2.436228, 8.311221], [1.403312, 4.060703, 9.625234], [2.815957, 8.122092, 7.003017], [9e-05, -0.0006, 8.316637], [8.445138, 1.633553, 9.618899], [0.00061, 5.68761, 7.0], [2.111103, 6.09124, 8.31214], [0.710893, 7.713646, 9.618497], [7.034251, 3.25023, 7.002248], [-0.703344, 3.656851, 8.311572], [-2.110883, 5.283099, 9.622908], [-3.517434, 6.906429, 7.004483], [-1.406814, 7.310929, 8.313424], [2.11311, 0.401541, 9.623417], [5.936903, 0.983351, 15.910705], [7.347751, 2.606564, 14.688285], [5.238713, 3.015503, 13.2324], [3.12607, 3.419607, 15.910244], [4.530166, 5.046661, 14.686221], [2.418504, 5.451101, 13.214609], [-2.505244, 8.292202, 15.908352], [3.82623, 1.388949, 14.686833], [1.715536, 1.802099, 13.215888], [0.308452, 5.856195, 15.910859], [1.716171, 7.480328, 14.686834], [-0.39893, 7.886407, 13.221135], [-0.390882, 2.199401, 15.909396], [1.014398, 3.825717, 14.686949], [-1.091393, 4.228866, 13.216211], [3.827853, 7.07658, 15.910046], [0.311674, 0.169989, 14.682584], [8.044627, 0.569961, 13.220788], [6.64032, 4.63784, 15.909563], [-1.801398, 6.261037, 14.685587], [5.941418, 6.667922, 13.213276]]}}, "notes_on_the_results": {"warnings": ["One barrier is too near zero for this method to settle the type of alignment."]}, "run_times": ["r²SCAN+rVV10 relaxation of a free sheet in VASP, on 9×9 k-points (3 atoms): 258 s on 16 vCPUs (Intel Xeon).", "r²SCAN and HSE06 bands of a free sheet in VASP, on 12×12 k-points, 2 runs (3 atoms): 101 to 122 s each on 16 vCPUs (AMD EPYC).", "r²SCAN bands of a free sheet with spin–orbit coupling in VASP, on 24×24 k-points, 2 runs (3 atoms): 111 to 206 s each on 16 vCPUs (AMD EPYC, Intel Xeon).", "r²SCAN+rVV10 relaxation of a free sheet in VASP, on 8×8 k-points (3 atoms): 341 s on 16 vCPUs (Intel Xeon).", "r²SCAN+rVV10 search for the stack's spacing in VASP, on 3×3 k-points (42 atoms): 1,065 s on 16 vCPUs (Intel Xeon).", "r²SCAN+rVV10 relaxation of the stack in VASP, on 3×3 k-points (42 atoms): 1,754 s on 16 vCPUs (Intel Xeon).", "r²SCAN+rVV10 energy and dipole of the stack in VASP, on 3×3 k-points (42 atoms): 441 s on 16 vCPUs (AMD EPYC).", "r²SCAN+rVV10 energy and dipole of the stack's lower sheet in VASP, on 3×3 k-points (21 atoms): 440 s on 16 vCPUs (AMD EPYC).", "r²SCAN+rVV10 energy and dipole of the stack's upper sheet in VASP, on 3×3 k-points (21 atoms): 374 s on 16 vCPUs (AMD EPYC)."]}